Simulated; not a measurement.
{"formula": "La2O3", "space_group": "P-3m1", "property": "core-level binding energy in X-ray photoemission", "of": {"line": "O 1s"}, "method": {"name": "HSE06 without the valence electrons' spin–orbit coupling, with a core electron taken out of one atom in a supercell of 45 atoms, and the valence electrons relaxed (ΔSCF)", "program": "dft", "known_error": "In our tests without moments, this calculation in HSE06 missed 25 measured lines of B to Ti by 0.45 eV on average, mostly on the low side."}, "notes": ["The hole leaves the supercell charged. The DFT code adds 0.51 eV for its periodic images, with the electrons' permittivity of 4.4 to 4.5 that it gives in r²SCAN.", "Counted from the valence band's top, an energy tells as much of that top as of the atom's charge, and a spectrum that is counted from the Fermi level would lie higher.", "The sites of O are numbered as the structure lists them, and a value without a site is the mean over its atoms.", "The energies are the calculation's own, with no measured line to set their scale. In the supercell, the DFT code's search for a lower state of the electrons was off. Satellites, vibrations and surfaces are left out.", "The remaining notes are on the crystal's structure and ground state.", "The gap in r²SCAN is typically 20 to 30% too narrow, by our tests."], "structure": {"cell": {"a": 3.935, "c": 6.126}, "sites": [["La", "2d", "1/3", "2/3", 0.2461], ["O", "1a", 0, 0, 0], ["O", "2d", "1/3", "2/3", 0.6461]], "relaxed_in": "r²SCAN", "starting_structure": "a calculated one from the Materials Project"}, "values": {"binding_energy_from_the_valence_band_top_eV": 525.81, "binding_energy_from_the_valence_band_top_by_site_eV": {"O1": 525.51, "O2": 525.96}, "counted_from": "the valence band's top"}, "ground_state": {"method": "r²SCAN", "program": "dft", "energy_above_hull_meV_per_atom": 0, "magnetic_order": "none"}, "notes_on_the_results": {"notes": ["The same calculation in plain r²SCAN gives a mean of 527.19 eV. Part of that difference is the core's own, and alike in all of the element's crystals.", "The energies include +0.10 eV, by which a finer search of the k-points moves their zero in the ground state's own functional."]}, "run_times": {"this_property": ["HSE06 single point (5 atoms, 81 k-points): 8 s on 16 vCPUs (AMD EPYC).", "r²SCAN DFPT permittivity and Born charges with their ground state (5 atoms, 144 k-points, 144-point k-mesh for the density and further k-points of its own for the field's response): 7 s on 4 vCPUs (AMD EPYC).", "pydefect, image-charge correction: 3 s on 4 vCPUs (AMD EPYC).", "HSE06 ΔSCF core-level binding energy from a ground state and a spin-polarised core-hole run, 2 runs (45 atoms, 9 k-points): 11 to 15 min each on 16 vCPUs (AMD EPYC).", "r²SCAN single point (5 atoms, 81 k-points): 5 s on 4 vCPUs (AMD EPYC).", "r²SCAN ΔSCF core-level binding energy from a ground state and a spin-polarised core-hole run, 2 runs (45 atoms, 9 k-points): 27 to 40 s each on 16 vCPUs (AMD EPYC).", "Together these used 7.4 vCPU-hours."]}}